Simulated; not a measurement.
{"material": "amorphous Al₅₁Si₂₉Ca₂₀ oxide", "nominal_atomic_percent": {"Al": 20.04, "Ca": 7.86, "O": 60.71, "Si": 11.39}, "how_its_cells_were_made": "The learned potential PET-MAD-S 1.6 cooled 6 melts of about 100 atoms (starting temperature 3600 to 4200 K) at 79 to 92 K/ps, with its pressure corrected to DFT's, to 45% of their starting temperature, and then to 300 K in a few ps. VASP, in r²SCAN+rVV10 without spin, then relaxed each glass's atoms and volume at 0 K. Springs kept the hot anions from pairing. So fast a quench leaves more disorder than a real glass has, and the composition may really crystallise or unmix.", "cells": 6, "density": {"method": "The volume that VASP's r²SCAN+rVV10 gave after the learned potential's quench.", "known_error": "It was 4% from the measured density (root mean square) in 45 oxide glasses and dense films.", "g_per_cm3": 2.81}, "thermal_conductivity": {"method": "Calculated by the harmonic theory of Allen and Feldman, in r²SCAN+rVV10 without spin, by our plane-wave PAW DFT code. That relaxed each cell's atoms again at its volume, to 0.003 eV/Å, and found its force constants by perturbation theory, at 500 eV and Γ. They were interpolated to 4×4×4 wavevectors, with the long-ranged forces of the Born charges. A mode's diffusivity sums its couplings to the others by the heat flux, and we gave that sum's delta function a Gaussian's standard deviation of 1.4 meV, which is four spacings of the lower half of the modes. The modes have Bose–Einstein statistics, and the structure is frozen at every temperature. Anharmonicity, the long free paths of sound waves, any electrons' heat and a film's interfaces are left out.", "known_error": "It usually reads low, and it failed its check on films. For about 55 bulk oxide glasses at room temperature, it gave a median 0.8 of the measured value, and 0.65 to 1.1 for eight in ten. About a quarter of those were measured as diffusivities, which we multiplied by our own heat capacities. For 19 oxide and nitride films the median was 0.8 too, but that range was 0.5 to 1.6, and it predicted the changes between one laboratory's films no better than assuming none. In–Zn and In–Ga–Zn oxides read 0.45 to 0.75, and no oxide of Hf or Zr could be checked. Other temperatures are nearly unchecked, and the cold values can be much lower still, as Si₃N₄'s was at 100 K.", "numerical_tests": "In tests on three to fourteen oxide cells each, other k-points, a higher cutoff or HSE06 moved the value at 300 K by under 2%. Twice the atoms moved Al₂O₃'s by 2%, and SiO₂'s by −1 ± 8%. VASP's force constants, with our own sum, agreed within 3% in two cells.", "cautions": ["Some of these results are doubtful; see the notes after them."], "at_300_k_w_per_m_k": 1.01, "its_standard_error_over_the_cells": 0.01, "by_cell_at_300_k_w_per_m_k": {"1": 0.994, "2": 0.997, "3": 1.05, "4": 1.03, "5": 0.966, "6": 1.01}, "thermal_diffusivity_at_300_k_mm2_per_s": 0.475, "by_temperature_w_per_m_k": {"100 K": 0.474, "150 K": 0.683, "200 K": 0.828, "250 K": 0.932, "300 K": 1.01, "400 K": 1.11, "500 K": 1.16, "600 K": 1.2}, "notes_on_the_results": {"cautions": ["In cell 3, some interpolated modes away from Γ are imaginary, and are left out."]}}, "minimum_thermal_conductivity": {"method": "Cahill and Pohl's formula, for comparison, with the speeds of sound from Voigt's averages of VASP's r²SCAN+rVV10 elastic constants. For those a learned potential proposed how the ions follow a strain.", "known_error": "For about 75 oxides and nitrides, the value at 300 K was a median 1.0 times the measured one, and 0.7 to 1.6 for eight in ten. Such cells' Young's moduli average about a fifth under the measured ones, so the speeds are probably a tenth low.", "longitudinal_and_transverse_speeds_km_per_s": [6.53, 3.58], "at_300_k_w_per_m_k": 1.2, "at_high_temperature_w_per_m_k": 1.4}, "thermodynamics": {"method": "Our harmonic sums over the same r²SCAN+rVV10 modes of our DFT code, at constant volume.", "known_error": "They weren't checked against measurements. They leave out anharmonicity, expansion, the glass transition and the configurational entropy.", "heat_capacity_j_per_g_k": {"100 K": 0.268, "150 K": 0.428, "200 K": 0.56, "250 K": 0.669, "300 K": 0.756, "400 K": 0.88, "500 K": 0.959, "600 K": 1.01}, "vibrational_entropy_at_300_k_j_per_k_and_mole_of_atoms": 15.2, "zero_point_energy_mev_per_atom": 90.4}, "vibrations": {"method": "Our sums over the same harmonic r²SCAN+rVV10 modes and Allen–Feldman diffusivities of our DFT code, with the cells pooled. A participation ratio is 1 where all atoms share a mode's energy equally.", "known_error": "They weren't checked against measurements. In four cells of various glasses, VASP's wavenumbers agreed within about 5 cm⁻¹ (root mean square). So small a cell describes the lowest band poorly, and overstates a localised mode's participation ratio.", "columns": ["per cent of the modes", "their mean diffusivity in mm²/s", "per cent of the conductivity at 300 K", "their mean participation ratio at Γ", "per cent of the infrared intensity at Γ, by the Born charges of every cell"], "by_wavenumber_per_cm": {"0 to 100": [4.9, 0.886, 13.9, 0.31, 0.7], "100 to 200": [14.1, 0.63, 27.4, 0.4, 2.8], "200 to 300": [14.8, 0.534, 22.8, 0.47, 4.7], "300 to 400": [13.7, 0.454, 16.0, 0.48, 8.3], "400 to 500": [11.2, 0.359, 9.0, 0.45, 9.0], "500 to 600": [7.7, 0.267, 3.9, 0.35, 7.2], "600 to 700": [8.2, 0.264, 3.3, 0.32, 10.2], "700 to 800": [7.2, 0.197, 1.7, 0.25, 11.7], "800 to 900": [4.9, 0.126, 0.6, 0.1, 14.3], "900 to 1000": [6.7, 0.162, 0.8, 0.13, 16.3], "1000 to 1100": [4.8, 0.181, 0.5, 0.1, 10.1], "1100 to 1200": [1.8, 0.137, 0.1, 0.04, 4.5], "1200 to 1300": [0.1, 0.064, 0.0, 0.02, 0.2]}}, "dielectric_response": {"method": "Perturbation theory in r²SCAN+rVV10 by our DFT code, on a shifted 2×2×2 mesh, with the ions' part from the harmonic modes at Γ. One soft mode can dominate that part in a cell, so these are medians over every cell.", "known_error": "These weren't themselves checked against measurements. In 356 oxide cells both constants were a median 2% above those of a method in VASP, whose static constant erred by about 25% against measured oxides. That one was 1.6 to 1.8 times too high for five of nine films with much La or Zr, and only 0.4 to 0.6 of the four highest measured constants, those of Nb₂O₅, SrTa₂O₆, LaLuO₃ and a bismuth borate.", "electronic_dielectric_constant": 2.61, "static_dielectric_constant": 7.9, "mean_born_charges_e": {"Al": 2.63, "Ca": 2.37, "O": -1.75, "Si": 3.08}}, "run_times": ["r²SCAN+rVV10 relaxation, perturbation theory with a field and Allen–Feldman sums in our DFT code, 6 runs (99 to 102 atoms): 254 to 431 s each on 16 vCPUs (AMD EPYC)."]}